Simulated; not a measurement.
{"fragment": "Cu(CH3C(O)CHC(CH2)O)(P(CH3)3)", "formula": "CuPC8H15O2", "face": "Cu(111)", "about": "Part of a network of reactions for the thermal atomic layer deposition of Cu on itself. The slab was cut from the crystal at rev-vdW-DF2's lattice (a = 3.608 Å), and is 6.2 Å thick, with its lowest 50% of atoms held. In rev-vdW-DF2's tests of this slab with Cl, CO and an adatom, a finer k-mesh than the energies' moved an energy of adsorption by up to 0.02 eV (1.4%), a wider cell (where the site was the same) by 0.03 eV (2.2%), and more held layers by 0.04 eV (3.0%), where the percentages are of those energies' mean size.", "method": "Plane-wave PAW DFT. rev-vdW-DF2 made the structures and vibrations, from starts that learned potentials proposed, and r²SCAN+rVV10, optB88-vdW and RPBE are single points on those structures. optB88-vdW is close kin to rev-vdW-DF2, so their agreement shows little, and RPBE has no dispersion, so it binds large fragments too weakly. A star marks what is adsorbed. Each fragment is alone in its cell on a clean face, where a film that grows is crowded and rough. Energies are electronic, with no zero-point energy unless they say so. The slab is Cu100, with its lowest 50 atoms held, in a cell of 1.41 nm² by 25 Å, with a dipole correction. Its k-mesh is 2×2 shifted for structures and 3×3 shifted for energies, which are extrapolated from a Gaussian smearing of 0.2 eV. Each energy had a search for lower electronic states. rev-vdW-DF2's also tested for a magnet, and the other methods have spin only where it found one. Free molecules and solids were relaxed in rev-vdW-DF2 too, in cells and meshes of their own, and each method has one cutoff for them and the slab. Atoms count as bonded within 1.22 times the sum of their covalent radii plus 0.1 Å, and hollows of different stacking aren't told apart. Wavenumbers are with the slab held still, so by the reduced mass the stretch of a bond to one of its atoms is too low, by up to about half where that atom is much the lighter.", "search": "The learned potential PET-MAD relaxed 112 starts, which were made by docking it at random sites. It then tried 96 changes to the lowest. Another learned potential relaxed 144 more starts. DFT relaxed 4 of the proposed structures.", "known_errors": ["Against 9 binding energies of H, O and small molecules on Ru, Rh and Ir, derived from measurements, the mean absolute error was 0.33 eV (29% of the mean size) in rev-vdW-DF2, 0.49 (43%) in r²SCAN+rVV10, 0.33 (29%) in optB88-vdW and 0.29 (25%) in RPBE. In rev-vdW-DF2, all of them were too strong. RPBE's error is mostly that of NH₃ and two alkanes, which it binds too weakly or not at all. In rev-vdW-DF2, 7 differences between them of over 0.2 eV (0.61 on average) were 25% off, and 100% had the right sign. So rev-vdW-DF2 missed our pass mark (0.2 eV and 25%, with differences under 50% off and 85% right in sign). Trends between faces are barely tested. No measured case had a halogen, a precursor or a large ligand, or was on Mo or a compound.", "In all 26 whole reactions that were checked against tabulated enthalpies (of metal halides, carbonyls and RuO₄), all four methods put the way from the gaseous precursor to the film too far uphill, by a mean 1.6 to 1.9 eV a molecule (47% to 57% of the mean size). Their spread doesn't show this error, and how it's shared among the steps is unknown.", "A random 75 early fragments were searched again, about three times as hard and from another seed. In rev-vdW-DF2 that found a state over 0.1 eV lower (3% of a mean formation energy) in 6 of them, by at most 0.8 eV. The larger ones among them had had about 50 to 65 starts on PET-MAD, where later ones have 112."], "first_starts_that_became_something_else_on_PET-MAD": {"Cu(CH3C(O)CHC(CH2)O)* + P(CH3)3*": 1}, "formation_energy_eV": {"reaction": "Cu(solid) + 8 CH4(g) + 2 H2O(g) + PH3(g) → Cu(CH3C(O)CHC(CH2)O)(P(CH3)3)* + 12 H2(g)", "rev-vdW-DF2": 5.75, "r²SCAN+rVV10": 5.98, "optB88-vdW": 5.4, "RPBE": 9.14, "range": "3.74 eV, 57% of their mean size (0.58 eV without RPBE)", "signs": "agree"}, "in_rev-vdW-DF2": {"bonded": "Cu to 3 Cu; C to 1 Cu (×2); O to 1 Cu", "bonds_to_the_slab_Å": {"Cu1–Cu(s)": [2.42, 2.43, 2.81], "C2–Cu(s)": [2.08], "O6–Cu(s)": [2.08], "C7–Cu(s)": [2.2]}, "own_bonds_Å": {"C2–C5": 1.44, "Cu1–O6": 2.23, "C5–O6": 1.31, "C5–C7": 1.46, "C7–C9": 1.44, "C9–C10": 1.51, "Cu1–O14": 2.0, "C9–O14": 1.27, "Cu1–P19": 2.21, "C15–P19": 1.83, "P19–C20": 1.83, "P19–C24": 1.84}, "bader_charge_e": -0.34, "bader_charges_e": {"Cu1": 0.42, "C2": -0.18, "C5": 0.68, "O6": -1.14, "C7": -0.17, "C9": 0.82, "C10": 0.0, "O14": -1.14, "C15": -0.55, "P19": 1.59, "C20": -0.55, "C24": -0.52}, "work_function_eV": {"clean": 5.04, "with_it": 3.93}, "d_band_centre_of_the_bonded_atoms_when_clean_eV": -2.45, "largest_move_of_a_slab_atom_Å": 0.15, "wavenumbers_cm-1": "22 36 44 49 61 75 82 95 108 125 135 146 150 189 197 207 211 213 218 227 241 248 260 316 332 384 396 525 551 640 648 652 699 711 719 770 806 823 828 852 892 931 933 937 939 987 998 1002 1158 1216 1265 1266 1286 1319 1338 1389 1390 1396 1400 1406 1407 1410 1417 1421 1429 1490 2914 2920 2932 2938 2993 2997 2999 3000 3023 3025 3026 3030 3037 3039 3082", "poses_and_their_eV_above_it_on_the_structures_mesh": [["Cu to 3 Cu; C to 1 Cu (×2); O to 1 Cu", 0.0], ["Cu to 3 Cu; C to 1 Cu (×2); O to 1 Cu", 0.02]], "structure_Å": "Cu1 0.00 0.00 1.98; C2 -4.33 1.16 2.18; H3 -4.23 2.20 2.48; H4 -5.22 0.66 2.58; C5 -3.10 0.40 2.22; O6 -1.96 1.04 2.14; C7 -3.16 -1.05 2.31; H8 -4.16 -1.44 2.51; C9 -2.10 -1.87 2.82; C10 -2.47 -3.21 3.40; H11 -3.46 -3.56 3.06; H12 -1.71 -3.96 3.15; H13 -2.50 -3.12 4.50; O14 -0.87 -1.57 2.86; C15 2.97 1.20 3.51; H16 3.36 1.70 2.60; H17 3.35 0.17 3.52; H18 3.34 1.74 4.40; P19 1.15 1.18 3.46; C20 0.69 2.95 3.56; H21 1.06 3.48 2.67; H22 -0.41 3.04 3.57; H23 1.11 3.42 4.46; C24 0.70 0.55 5.12; H25 1.00 -0.50 5.20; H26 -0.39 0.61 5.25; H27 1.19 1.14 5.92; Cu(s) -0.54 -1.17 -0.08; Cu(s) -1.73 1.13 0.07; Cu(s) 0.79 1.14 -0.01; Cu(s) -4.45 1.13 0.11; Cu(s) -3.13 -1.20 0.12"}, "run_times": ["a search for a fragment's poses with the learned potential PET-MAD (127 atoms): 1,278 s on 16 vCPUs (AMD EPYC).", "relaxations with a learned potential, and not DFT (127 atoms): 41 s on one shared H100.", "rev-vdW-DF2 relaxation of a slab, 5 runs (100 to 127 atoms): 52 to 857 s each on 16 vCPUs (AMD EPYC).", "rev-vdW-DF2 single point on a slab, with a search for lower electronic states, 2 runs (100 atoms): 39 to 812 s each on 16 vCPUs (AMD EPYC, Intel Xeon).", "r²SCAN+rVV10 single point on a slab, with a search for lower electronic states, 2 runs (100 to 127 atoms): 264 to 615 s each on 16 vCPUs (AMD EPYC).", "optB88-vdW single point on a slab, with a search for lower electronic states, 2 runs (100 to 127 atoms): 194 to 513 s each on 16 vCPUs (Intel Xeon).", "RPBE single point on a slab, with a search for lower electronic states, 2 runs (100 to 127 atoms): 103 to 118 s each on 16 vCPUs (AMD EPYC, Intel Xeon).", "a run of the DFT code that needed more memory (127 atoms): 543 s on 16 vCPUs (AMD EPYC).", "rev-vdW-DF2 single point on a slab, with a search for lower electronic states (127 atoms): 481 s on 32 vCPUs (AMD EPYC).", "rev-vdW-DF2 force constants of an adsorbate by finite differences in the DFT code, 5 runs (127 atoms): 956 to 3,350 s each on 16 vCPUs (AMD EPYC, Intel Xeon)."]}